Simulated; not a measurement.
{"material": "amorphous Sc₀.₆Tb₀.₄O₁.₅ on Si", "family": "amorphous insulators on silicon, germanium and other cubic channels", "design": {"channel": "Si", "host": "Sc", "guest": "Tb", "share": 0.4, "nitrogen": 0}, "what": "one periodic stack of amorphous Sc₀.₆Tb₀.₄O₁.₅ and Si(001), with two interfaces", "formula": "Sc28Tb18O85Si88", "method": "A stack is periodic, with two abrupt interfaces on Si(001), and has no native oxide, interlayer, hydrogen or fixed charge. The insulator has just enough extra anions to take the electrons of the faces' cut bonds. The insulator was melted and quenched between the faces by the learned potential PET-MAD, with every mass set to 25 u, under restraints that keep the channel whole, its back bonds free of anions, the anions apart and the film unpolarised. Then r²SCAN relaxed it for up to about eight steps at one k-point, with the channel's inner planes held, and lined up the two sides by the potentials at their atoms. The insulator's edges are medians over 6 cells of the glass alone, which PET-MAD quenched and r²SCAN relaxed. They are from PBE0 with 1/ε∞ of exact exchange, in one snapshot of PET-MAD's zero-point and 300 K vibrations. The channel's edges are HSE06's at r²SCAN's lattice, with the valence edge raised as spin–orbit coupling raises r²SCAN's. The code is our DFT code, but for the channel's lattice and spin–orbit shift and the glass's ε∞, which are VASP's.", "check_against_measurements": {"summary": "This method failed its check, against internal photoemission from one group on 12 channels and photoemission from seven groups on silicon. Between channels, a change in the insulator's conduction edge over the channel's valence edge was 0.68 eV off (root mean square), where 0.5 was allowed and predicting no change gives 0.70. A change of insulator was 0.69 eV off for electrons, against 0.64, and 0.87 for holes, against 0.92. Without silica, both were about twice as far off as predicting no change. Against internal photoemission, the conduction edges of insulators other than silica lay 0.5 eV too low on silicon, on average, and 0.5 eV too high on germanium. Barriers for holes were 0.7 eV too high on average, and Al₂O₃'s and HfO₂'s on silicon 0.9 to 2.3 eV too high. Nine of the alloy channels weren't compared, SiGe among them. The channel's gap, which the barrier for electrons subtracts, is unchecked, as are the density, the permittivity and the bonds.", "properties": {}}, "known_limit": "Where our DFT code holds a lanthanide's 4f shell in the core, it uses pslibrary's PAW files with an added f projector. That projector was set by agreement with VASP, so a repeat in VASP isn't wholly independent.", "caveats": ["The potential feels no long-range field, and it sets where the ions near the interface end up, and so the interface's dipole. Melting eight pairs again in r²SCAN moved their mean barriers by up to 0.7 eV, and the standard errors leave that out.", "A stack has a gap if r²SCAN gives it over 0.3 eV at its one k-point. The others are averaged in, and the mean is unsound if they are the majority.", "The learned potential treated Tb as Y. DFT has Tb with its 4f shell in the core, so the edges leave out any 4f levels.", "By our own rule, a cell is partly crystallised if its cations' strongest Bragg peak is over half a perfect crystal's. Glassy ones have 0.15 to 0.4 of it, and some lie between.", "The hybrid's gaps of these glasses can miss those of real films by about 2 eV either way. Silica's is 9.9 eV against a measured 8.9 (Afanas'ev and Stesmans, 2000)."], "against_photoemission": "This very pair wasn't compared. In the check's Sc₂O₃ on Si, the insulator's conduction edge over the channel's valence edge is 0.33 eV below one group's measured value, and the barrier for holes is 0.51 eV above what follows from that group's gap of the insulator. This design may miss by another amount.", "this_stack": {"electron_barrier_ev": 1.382, "hole_barrier_ev": 3.11, "r2scan_gap_at_one_k_point_ev": 1.205}, "mean_of_all_stacks": {"electron_barrier_ev": 1.682, "hole_barrier_ev": 2.811, "percent_with_a_gap": 90.0}, "partly_crystallised": false, "strongest_bragg_peak_of_the_cations": 0.403, "mean_atom_of_the_channel_faces": {"bonds_to_insulator_anions": 2.0, "bonds_to_insulator_cations": 0.0, "bonds_along_the_face": 0.0, "share_with_under_four_bonds": 0.0}, "largest_force_left_ev_angstrom": 0.115, "quench_ps": 13.8, "structure_from_learned_potential": {"lattice_angstrom": [[10.88, 0.0, 0.0], [0.0, 10.88, 0.0], [0.0, 0.0, 30.986]], "sites_fractional": [["Si", 0.0312, 0.0047, 0.4384], ["Si", 0.2182, 0.2341, 0.4421], ["Si", 0.9772, 0.4793, 0.438], ["Si", 0.2709, 0.7678, 0.4381], ["Si", 0.4774, 0.9794, 0.4423], ["Si", 0.7655, 0.276, 0.4413], ["Si", 0.524, 0.5346, 0.4421], ["Si", 0.7492, 0.725, 0.4394], ["Si", 0.1225, 0.3748, 0.3955], ["Si", 0.3729, 0.1282, 0.399], ["Si", 0.1318, 0.8715, 0.3918], ["Si", 0.3795, 0.6271, 0.3955], ["Si", 0.6232, 0.3809, 0.3976], ["Si", 0.8736, 0.1203, 0.4007], ["Si", 0.6312, 0.8758, 0.4], ["Si", 0.875, 0.6185, 0.3919], ["Si", 0.9965, 0.2459, 0.3527], ["Si", 0.2545, 0.0038, 0.3508], ["Si", 0.0005, 0.7485, 0.3505], ["Si", 0.2515, 0.5001, 0.3526], ["Si", 0.4994, 0.2513, 0.3537], ["Si", 0.7505, 0.0009, 0.3538], ["Si", 0.5047, 0.7542, 0.3524], ["Si", 0.7466, 0.4969, 0.3499], ["Si", 0.125, 0.125, 0.3072], ["Si", 0.375, 0.375, 0.3072], ["Si", 0.125, 0.625, 0.3072], ["Si", 0.375, 0.875, 0.3072], ["Si", 0.625, 0.125, 0.3072], ["Si", 0.875, 0.375, 0.3072], ["Si", 0.625, 0.625, 0.3072], ["Si", 0.875, 0.875, 0.3072], ["Si", 0.0, 0.0, 0.2633], ["Si", 0.25, 0.25, 0.2633], ["Si", 0.0, 0.5, 0.2633], ["Si", 0.25, 0.75, 0.2633], ["Si", 0.5, 0.0, 0.2633], ["Si", 0.75, 0.25, 0.2633], ["Si", 0.5, 0.5, 0.2633], ["Si", 0.75, 0.75, 0.2633], ["Si", 0.125, 0.375, 0.2194], ["Si", 0.375, 0.125, 0.2194], ["Si", 0.125, 0.875, 0.2194], ["Si", 0.375, 0.625, 0.2194], ["Si", 0.625, 0.375, 0.2194], ["Si", 0.875, 0.125, 0.2194], ["Si", 0.625, 0.875, 0.2194], ["Si", 0.875, 0.625, 0.2194], ["Si", 0.0, 0.25, 0.1756], ["Si", 0.25, 0.0, 0.1756], ["Si", 0.0, 0.75, 0.1756], ["Si", 0.25, 0.5, 0.1756], ["Si", 0.5, 0.25, 0.1756], ["Si", 0.75, 0.0, 0.1756], ["Si", 0.5, 0.75, 0.1756], ["Si", 0.75, 0.5, 0.1756], ["Si", 0.125, 0.125, 0.1317], ["Si", 0.375, 0.375, 0.1317], ["Si", 0.125, 0.625, 0.1317], ["Si", 0.375, 0.875, 0.1317], ["Si", 0.625, 0.125, 0.1317], ["Si", 0.875, 0.375, 0.1317], ["Si", 0.625, 0.625, 0.1317], ["Si", 0.875, 0.875, 0.1317], ["Si", 0.9999, 0.9979, 0.0886], ["Si", 0.2541, 0.2504, 0.0871], ["Si", 0.9955, 0.5084, 0.0878], ["Si", 0.2462, 0.7615, 0.0863], ["Si", 0.4915, 0.0017, 0.0869], ["Si", 0.7426, 0.259, 0.089], ["Si", 0.5022, 0.5023, 0.084], ["Si", 0.7544, 0.745, 0.0854], ["Si", 0.1317, 0.3895, 0.0484], ["Si", 0.3669, 0.1237, 0.0379], ["Si", 0.1189, 0.8859, 0.0381], ["Si", 0.3831, 0.6474, 0.0441], ["Si", 0.6329, 0.3765, 0.0367], ["Si", 0.8748, 0.133, 0.0513], ["Si", 0.6213, 0.8733, 0.0472], ["Si", 0.882, 0.625, 0.0355], ["Si", 0.9989, 0.263, 0.011], ["Si", 0.1902, 0.0513, 0.9923], ["Si", 0.0317, 0.7354, 0.9904], ["Si", 0.2424, 0.5328, 0.0061], ["Si", 0.5334, 0.2122, 0.9984], ["Si", 0.7413, 0.0137, 0.0109], ["Si", 0.506, 0.7676, 0.9941], ["Si", 0.7986, 0.4629, 0.9903], ["O", 0.9772, 0.5021, 0.5827], ["O", 0.9734, 0.032, 0.6288], ["Sc", 0.167, 0.2091, 0.7579], ["Tb", 0.2762, 0.7052, 0.7025], ["O", 0.1236, 0.1186, 0.4516], ["O", 0.4693, 0.2764, 0.5584], ["Sc", 0.0171, 0.7304, 0.4966], ["O", 0.6519, 0.801, 0.5836], ["O", 0.5397, 0.1943, 0.8146], ["O", 0.1819, 0.8584, 0.7483], ["O", 0.9066, 0.3535, 0.982], ["O", 0.4253, 0.8186, 0.6705], ["Sc", 0.7972, 0.2087, 0.5409], ["Tb", 0.8908, 0.164, 0.834], ["O", 0.2138, 0.4172, 0.8906], ["O", 0.199, 0.0086, 0.9416], ["O", 0.0248, 0.782, 0.5562], ["O", 0.7044, 0.114, 0.5918], ["Tb", 0.0842, 0.3963, 0.5391], ["O", 0.0417, 0.0942, 0.7309], ["Tb", 0.3758, 0.9633, 0.9096], ["Tb", 0.5435, 0.6967, 0.6228], ["O", 0.3695, 0.769, 0.5784], ["O", 0.2026, 0.5477, 0.7428], ["Tb", 0.585, 0.2288, 0.8823], ["O", 0.4924, 0.421, 0.8876], ["Sc", 0.6214, 0.1871, 0.7567], ["O", 0.8369, 0.7529, 0.4797], ["O", 0.5103, 0.7004, 0.8651], ["O", 0.2455, 0.319, 0.711], ["Tb", 0.8653, 0.7158, 0.8316], ["O", 0.4069, 0.9449, 0.835], ["Sc", 0.3605, 0.1954, 0.6878], ["Sc", 0.0729, 0.9119, 0.8971], ["O", 0.7291, 0.3774, 0.5642], ["O", 0.195, 0.0525, 0.5688], ["O", 0.4637, 0.0381, 0.5787], ["O", 0.5897, 0.0021, 0.7522], ["O", 0.2469, 0.2821, 0.4909], ["Sc", 0.3512, 0.6441, 0.5343], ["O", 0.5877, 0.6785, 0.9641], ["O", 0.0943, 0.1693, 0.9854], ["Sc", 0.4421, 0.9478, 0.7213], ["O", 0.6667, 0.5448, 0.6487], ["O", 0.4161, 0.7843, 0.7584], ["O", 0.4862, 0.5156, 0.7892], ["O", 0.8126, 0.9416, 0.9732], ["Sc", 0.5659, 0.4166, 0.5398], ["Tb", 0.5723, 0.668, 0.7515], ["O", 0.3377, 0.1764, 0.8778], ["O", 0.9975, 0.5786, 0.8654], ["O", 0.0517, 0.8391, 0.8331], ["O", 0.0185, 0.7776, 0.9392], ["O", 0.882, 0.3697, 0.4537], ["O", 0.9343, 0.6204, 0.7722], ["O", 0.7187, 0.7542, 0.7119], ["O", 0.7828, 0.088, 0.7034], ["O", 0.3201, 0.4753, 0.9671], ["Sc", 0.7608, 0.9254, 0.743], ["O", 0.4722, 0.066, 0.6659], ["O", 0.227, 0.5499, 0.6495], ["O", 0.4843, 0.2348, 0.9493], ["O", 0.502, 0.3036, 0.7266], ["Tb", 0.9962, 0.9827, 0.5502], ["O", 0.6028, 0.0144, 0.8878], ["O", 0.5045, 0.0308, 0.4907], ["O", 0.6443, 0.1124, 0.9881], ["O", 0.4526, 0.5533, 0.7038], ["Tb", 0.2661, 0.8031, 0.8132], ["Tb", 0.3535, 0.1361, 0.53], ["Tb", 0.0939, 0.4384, 0.6899], ["O", 0.9441, 0.2872, 0.6625], ["O", 0.0271, 0.9215, 0.4821], ["Sc", 0.8902, 0.6906, 0.7143], ["O", 0.4317, 0.868, 0.966], ["Tb", 0.328, 0.9351, 0.6185], ["O", 0.9617, 0.5856, 0.6673], ["O", 0.818, 0.0289, 0.5259], ["O", 0.4686, 0.509, 0.4904], ["O", 0.7521, 0.5562, 0.8564], ["O", 0.1386, 0.6238, 0.9804], ["O", 0.6993, 0.2493, 0.4869], ["O", 0.7857, 0.2436, 0.7755], ["O", 0.1958, 0.3174, 0.5946], ["O", 0.1212, 0.1099, 0.8159], ["O", 0.0278, 0.5376, 0.4831], ["Sc", 0.0722, 0.9573, 0.6813], ["O", 0.9236, 0.0226, 0.8875], ["Sc", 0.0356, 0.9487, 0.778], ["Tb", 0.8235, 0.444, 0.6234], ["O", 0.6368, 0.6309, 0.4531], ["Sc", 0.8159, 0.1401, 0.644], ["Sc", 0.3648, 0.4358, 0.7483], ["O", 0.2201, 0.5453, 0.5594], ["Sc", 0.1751, 0.2668, 0.8556], ["O", 0.0289, 0.3444, 0.7509], ["Sc", 0.9035, 0.2207, 0.7273], ["Sc", 0.5634, 0.4115, 0.6751], ["Sc", 0.3787, 0.1187, 0.8142], ["Sc", 0.3217, 0.4434, 0.607], ["O", 0.0014, 0.3343, 0.8453], ["O", 0.7737, 0.5044, 0.9402], ["O", 0.2199, 0.7142, 0.4839], ["O", 0.6868, 0.2861, 0.6521], ["Sc", 0.587, 0.8595, 0.8428], ["O", 0.2135, 0.0832, 0.6596], ["O", 0.737, 0.7974, 0.8851], ["Tb", 0.0806, 0.4982, 0.8004], ["O", 0.1607, 0.8163, 0.6523], ["O", 0.4307, 0.3207, 0.6426], ["Tb", 0.6383, 0.9569, 0.5465], ["Tb", 0.0886, 0.6547, 0.6075], ["Sc", 0.3581, 0.3545, 0.9236], ["Sc", 0.863, 0.4383, 0.8823], ["O", 0.2502, 0.6099, 0.8345], ["O", 0.3743, 0.8709, 0.4515], ["Sc", 0.1075, 0.1684, 0.6124], ["O", 0.4709, 0.5368, 0.5786], ["O", 0.8605, 0.9922, 0.7931], ["Sc", 0.7686, 0.9601, 0.9131], ["O", 0.2386, 0.8202, 0.888], ["O", 0.977, 0.2157, 0.5598], ["O", 0.6905, 0.79, 0.7964], ["O", 0.2607, 0.324, 0.8015], ["O", 0.9419, 0.8662, 0.7209], ["Sc", 0.4252, 0.5447, 0.846], ["Tb", 0.1602, 0.6218, 0.901], ["Sc", 0.6545, 0.635, 0.9063], ["O", 0.7737, 0.2712, 0.8783], ["O", 0.3376, 0.0987, 0.7485], ["Sc", 0.5414, 0.1805, 0.6134]]}, "structure_after_r2scan": {"lattice_angstrom": [[10.88, 0.0, 0.0], [0.0, 10.88, 0.0], [0.0, 0.0, 30.986]], "sites_fractional": [["Si", 0.0291, 0.0029, 0.4376], ["Si", 0.2157, 0.2317, 0.4422], ["Si", 0.975, 0.4756, 0.4379], ["Si", 0.2692, 0.7659, 0.4376], ["Si", 0.476, 0.9755, 0.4405], ["Si", 0.762, 0.2758, 0.4412], ["Si", 0.5226, 0.534, 0.4408], ["Si", 0.7463, 0.7233, 0.4389], ["Si", 0.1214, 0.3731, 0.3958], ["Si", 0.3721, 0.1277, 0.3992], ["Si", 0.1297, 0.8702, 0.3915], ["Si", 0.3778, 0.6263, 0.3951], ["Si", 0.6224, 0.3807, 0.3971], ["Si", 0.8706, 0.1192, 0.4013], ["Si", 0.63, 0.8739, 0.3994], ["Si", 0.8737, 0.6173, 0.3922], ["Si", 0.9951, 0.2445, 0.3528], ["Si", 0.2537, 0.003, 0.3507], ["Si", 0.9991, 0.7469, 0.3503], ["Si", 0.2501, 0.4988, 0.3523], ["Si", 0.4987, 0.2505, 0.3533], ["Si", 0.7496, 1.0, 0.3533], ["Si", 0.5037, 0.7528, 0.3519], ["Si", 0.7463, 0.4964, 0.3496], ["Si", 0.125, 0.125, 0.3072], ["Si", 0.375, 0.375, 0.3072], ["Si", 0.125, 0.625, 0.3072], ["Si", 0.375, 0.875, 0.3072], ["Si", 0.625, 0.125, 0.3072], ["Si", 0.875, 0.375, 0.3072], ["Si", 0.625, 0.625, 0.3072], ["Si", 0.875, 0.875, 0.3072], ["Si", 0.0, 0.0, 0.2633], ["Si", 0.25, 0.25, 0.2633], ["Si", 0.0, 0.5, 0.2633], ["Si", 0.25, 0.75, 0.2633], ["Si", 0.5, 0.0, 0.2633], ["Si", 0.75, 0.25, 0.2633], ["Si", 0.5, 0.5, 0.2633], ["Si", 0.75, 0.75, 0.2633], ["Si", 0.125, 0.375, 0.2194], ["Si", 0.375, 0.125, 0.2194], ["Si", 0.125, 0.875, 0.2194], ["Si", 0.375, 0.625, 0.2194], ["Si", 0.625, 0.375, 0.2194], ["Si", 0.875, 0.125, 0.2194], ["Si", 0.625, 0.875, 0.2194], ["Si", 0.875, 0.625, 0.2194], ["Si", 0.0, 0.25, 0.1756], ["Si", 0.25, 0.0, 0.1756], ["Si", 0.0, 0.75, 0.1756], ["Si", 0.25, 0.5, 0.1756], ["Si", 0.5, 0.25, 0.1756], ["Si", 0.75, 0.0, 0.1756], ["Si", 0.5, 0.75, 0.1756], ["Si", 0.75, 0.5, 0.1756], ["Si", 0.125, 0.125, 0.1317], ["Si", 0.375, 0.375, 0.1317], ["Si", 0.125, 0.625, 0.1317], ["Si", 0.375, 0.875, 0.1317], ["Si", 0.625, 0.125, 0.1317], ["Si", 0.875, 0.375, 0.1317], ["Si", 0.625, 0.625, 0.1317], ["Si", 0.875, 0.875, 0.1317], ["Si", 0.0007, 0.9972, 0.0889], ["Si", 0.2546, 0.2492, 0.0872], ["Si", 0.9958, 0.5079, 0.0876], ["Si", 0.2477, 0.7589, 0.0857], ["Si", 0.4922, 0.9984, 0.0864], ["Si", 0.744, 0.2567, 0.0893], ["Si", 0.5025, 0.5008, 0.0842], ["Si", 0.7533, 0.7438, 0.0858], ["Si", 0.1306, 0.386, 0.0485], ["Si", 0.3655, 0.1209, 0.0375], ["Si", 0.1176, 0.8846, 0.038], ["Si", 0.3815, 0.6406, 0.0427], ["Si", 0.6322, 0.3731, 0.0372], ["Si", 0.8741, 0.1293, 0.0515], ["Si", 0.6203, 0.8676, 0.0462], ["Si", 0.8771, 0.6227, 0.0353], ["Si", 0.9979, 0.2593, 0.0117], ["Si", 0.1881, 0.0487, 0.9921], ["Si", 0.0238, 0.736, 0.9916], ["Si", 0.2345, 0.5307, 0.0053], ["Si", 0.5341, 0.2086, 0.9997], ["Si", 0.7409, 0.01, 0.0113], ["Si", 0.5053, 0.7583, 0.9931], ["Si", 0.7962, 0.4568, 0.9911], ["O", 0.9668, 0.4957, 0.5813], ["O", 0.9669, 0.0201, 0.6292], ["Sc", 0.168, 0.1899, 0.7575], ["Tb", 0.2726, 0.6903, 0.7026], ["O", 0.122, 0.1153, 0.4523], ["O", 0.457, 0.265, 0.5567], ["Sc", 0.0149, 0.7249, 0.4947], ["O", 0.6501, 0.7905, 0.5855], ["O", 0.5498, 0.1812, 0.8139], ["O", 0.1773, 0.842, 0.7479], ["O", 0.9072, 0.3503, 0.9821], ["O", 0.421, 0.8039, 0.6692], ["Sc", 0.7903, 0.1985, 0.5403], ["Tb", 0.897, 0.1513, 0.8345], ["O", 0.2478, 0.4171, 0.8803], ["O", 0.1964, 0.0064, 0.941], ["O", 0.0256, 0.773, 0.5549], ["O", 0.6987, 0.1004, 0.5912], ["Tb", 0.0755, 0.3871, 0.5388], ["O", 0.041, 0.0766, 0.731], ["Tb", 0.375, 0.9586, 0.9098], ["Tb", 0.5369, 0.6811, 0.622], ["O", 0.3653, 0.7549, 0.5766], ["O", 0.1996, 0.5271, 0.7413], ["Tb", 0.589, 0.2173, 0.8826], ["O", 0.5078, 0.4305, 0.8919], ["Sc", 0.6294, 0.1713, 0.7544], ["O", 0.8331, 0.7506, 0.4799], ["O", 0.4952, 0.6816, 0.8608], ["O", 0.2453, 0.2993, 0.7105], ["Tb", 0.8614, 0.7042, 0.8352], ["O", 0.4071, 0.9368, 0.8355], ["Sc", 0.3593, 0.1774, 0.6868], ["Sc", 0.0711, 0.9035, 0.8975], ["O", 0.7162, 0.3608, 0.5661], ["O", 0.1897, 0.0475, 0.5679], ["O", 0.4587, 0.0262, 0.5763], ["O", 0.587, 0.9877, 0.7513], ["O", 0.2416, 0.2783, 0.4918], ["Sc", 0.3467, 0.6298, 0.5322], ["O", 0.5776, 0.6642, 0.9618], ["O", 0.0921, 0.1667, 0.9849], ["Sc", 0.4417, 0.931, 0.7203], ["O", 0.6615, 0.5303, 0.6486], ["O", 0.4142, 0.7703, 0.7579], ["O", 0.4754, 0.493, 0.7907], ["O", 0.8115, 0.9369, 0.9735], ["Sc", 0.5599, 0.4014, 0.5369], ["Tb", 0.5684, 0.6478, 0.7557], ["O", 0.3491, 0.1715, 0.8772], ["O", 0.9968, 0.5662, 0.8689], ["O", 0.0513, 0.8277, 0.8337], ["O", 0.0118, 0.7741, 0.9397], ["O", 0.8798, 0.3666, 0.455], ["O", 0.9284, 0.611, 0.7741], ["O", 0.7157, 0.7335, 0.7147], ["O", 0.7766, 0.0762, 0.7052], ["O", 0.291, 0.4821, 0.9598], ["Sc", 0.7566, 0.9064, 0.7442], ["O", 0.4688, 0.0497, 0.663], ["O", 0.2316, 0.5418, 0.6486], ["O", 0.4866, 0.2348, 0.9502], ["O", 0.5018, 0.2847, 0.7256], ["Tb", 0.9918, 0.973, 0.5497], ["O", 0.602, 0.004, 0.8891], ["O", 0.5081, 0.0236, 0.4892], ["O", 0.644, 0.1092, 0.9887], ["O", 0.4513, 0.537, 0.7053], ["Tb", 0.265, 0.7953, 0.8135], ["Tb", 0.3491, 0.1197, 0.5257], ["Tb", 0.0973, 0.4168, 0.6852], ["O", 0.9361, 0.2705, 0.6629], ["O", 0.0243, 0.9176, 0.4812], ["Sc", 0.8878, 0.6741, 0.7147], ["O", 0.433, 0.8627, 0.966], ["Tb", 0.3251, 0.922, 0.6175], ["O", 0.9622, 0.5689, 0.6679], ["O", 0.8123, 0.0213, 0.5249], ["O", 0.4655, 0.5033, 0.4888], ["O", 0.7521, 0.5393, 0.8561], ["O", 0.1303, 0.6257, 0.9831], ["O", 0.6922, 0.2521, 0.4868], ["O", 0.7902, 0.2322, 0.7756], ["O", 0.1705, 0.3205, 0.6041], ["O", 0.1183, 0.0992, 0.8171], ["O", 0.0257, 0.5327, 0.4834], ["Sc", 0.0676, 0.9436, 0.6803], ["O", 0.9157, 0.0025, 0.8863], ["Sc", 0.0308, 0.93, 0.7773], ["Tb", 0.8185, 0.4297, 0.6235], ["O", 0.6327, 0.6314, 0.4536], ["Sc", 0.8065, 0.1256, 0.6449], ["Sc", 0.3621, 0.4166, 0.7471], ["O", 0.2155, 0.5309, 0.5585], ["Sc", 0.1857, 0.2548, 0.8542], ["O", 0.0322, 0.3271, 0.7507], ["Sc", 0.9058, 0.2056, 0.7273], ["Sc", 0.558, 0.3965, 0.6746], ["Sc", 0.3881, 0.1107, 0.8123], ["Sc", 0.3172, 0.4311, 0.6056], ["O", 0.0115, 0.3239, 0.8486], ["O", 0.7671, 0.4914, 0.9405], ["O", 0.2189, 0.7089, 0.4833], ["O", 0.6811, 0.2702, 0.6525], ["Sc", 0.5811, 0.8421, 0.8445], ["O", 0.209, 0.0696, 0.6588], ["O", 0.7218, 0.7773, 0.886], ["Tb", 0.0753, 0.4889, 0.7996], ["O", 0.1566, 0.8039, 0.6518], ["O", 0.4252, 0.3069, 0.6416], ["Tb", 0.6345, 0.9435, 0.5456], ["Tb", 0.0857, 0.6435, 0.6065], ["Sc", 0.3681, 0.3562, 0.9241], ["Sc", 0.8645, 0.4264, 0.8843], ["O", 0.2377, 0.6044, 0.8316], ["O", 0.3694, 0.8717, 0.4519], ["Sc", 0.0998, 0.1562, 0.6126], ["O", 0.4664, 0.523, 0.5764], ["O", 0.8579, 0.9783, 0.7926], ["Sc", 0.7634, 0.939, 0.9137], ["O", 0.2376, 0.8103, 0.8892], ["O", 0.9688, 0.2068, 0.5602], ["O", 0.6868, 0.7797, 0.798], ["O", 0.2726, 0.2969, 0.7994], ["O", 0.937, 0.8508, 0.7205], ["Sc", 0.4039, 0.5224, 0.8459], ["Tb", 0.1643, 0.613, 0.9024], ["Sc", 0.633, 0.6009, 0.9042], ["O", 0.7787, 0.2584, 0.8788], ["O", 0.3368, 0.0791, 0.7473], ["Sc", 0.535, 0.1691, 0.6109]]}, "definitions": "The barrier for holes is the channel's valence edge less the insulator's, and that for electrons is the insulator's conduction edge less the channel's. By our own rule, the glass's valence edge passes over one filled level for every 20 anions, which in oxides usually puts it 0.2 to 0.7 eV under the highest, and with nitrogen can put it further. Its conduction edge passes over up to as many empty levels that are spread over fewer than ten atoms.", "run_times": ["r²SCAN and HSE06 on the channel's crystal in our DFT code (8 atoms): 26 s on 16 vCPUs (Intel Xeon).", "melt, quench and vibrations of the glass with PET-MAD, 6 runs (100 atoms): 1,749 to 2,711 s each on 4 vCPUs (AMD EPYC).", "r²SCAN relaxation of the glass in our DFT code, 6 runs (100 atoms): 180 to 730 s each on 16 vCPUs (AMD EPYC, Intel Xeon).", "levels of the glass in our DFT code, once with HSE06 and twice with dielectric-dependent PBE0, 6 runs (100 atoms): 211 to 545 s each on 16 vCPUs (AMD EPYC, Intel Xeon).", "melt and quench of the insulator on the channel with PET-MAD, 10 runs (219 atoms): 532 to 1,207 s each on 16 vCPUs (AMD EPYC, Intel Xeon).", "r²SCAN relaxation of the stack in our DFT code, 10 runs (219 atoms): 108 to 505 s each on 16 vCPUs (AMD EPYC, Intel Xeon)."]}